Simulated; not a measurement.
{"material": "amorphous Al₇₀Mg₂₄Y₆ oxide", "nominal_atomic_percent": {"Al": 29.41, "Mg": 10.08, "O": 57.98, "Y": 2.52}, "how_its_cells_were_made": "The learned potential PET-MAD-S 1.6 cooled 6 melts of about 100 atoms (starting temperature 3100 to 3400 K) at 68 to 74 K/ps, with its pressure corrected to DFT's, to 45% of their starting temperature, and then to 300 K in a few ps. VASP, in r²SCAN+rVV10 without spin, then relaxed each glass's atoms and volume at 0 K. Springs kept the hot anions from pairing. So fast a quench leaves more disorder than a real glass has, and the composition may really crystallise or unmix.", "cells": 6, "density": {"method": "The volume that VASP's r²SCAN+rVV10 gave after the learned potential's quench.", "known_error": "It was 4% from the measured density (root mean square) in 45 oxide glasses and dense films.", "g_per_cm3": 3.24}, "thermal_conductivity": {"method": "Calculated by the harmonic theory of Allen and Feldman, in r²SCAN+rVV10 without spin, by our plane-wave PAW DFT code. That relaxed each cell's atoms again at its volume, to 0.003 eV/Å, and found its force constants by perturbation theory, at 500 eV and Γ. They were interpolated to 4×4×4 wavevectors, with the long-ranged forces of the Born charges. A mode's diffusivity sums its couplings to the others by the heat flux, and we gave that sum's delta function a Gaussian's standard deviation of 1.4 to 1.5 meV, which is four spacings of the lower half of the modes. The modes have Bose–Einstein statistics, and the structure is frozen at every temperature. Anharmonicity, the long free paths of sound waves, any electrons' heat and a film's interfaces are left out.", "known_error": "It usually reads low, and it failed its check on films. For about 55 bulk oxide glasses at room temperature, it gave a median 0.8 of the measured value, and 0.65 to 1.1 for eight in ten. About a quarter of those were measured as diffusivities, which we multiplied by our own heat capacities. For 19 oxide and nitride films the median was 0.8 too, but that range was 0.5 to 1.6, and it predicted the changes between one laboratory's films no better than assuming none. In–Zn and In–Ga–Zn oxides read 0.45 to 0.75, and no oxide of Hf or Zr could be checked. Other temperatures are nearly unchecked, and the cold values can be much lower still, as Si₃N₄'s was at 100 K.", "numerical_tests": "In tests on three to fourteen oxide cells each, other k-points, a higher cutoff or HSE06 moved the value at 300 K by under 2%. Twice the atoms moved Al₂O₃'s by 2%, and SiO₂'s by −1 ± 8%. VASP's force constants, with our own sum, agreed within 3% in two cells.", "cautions": ["Some of these results are doubtful; see the notes after them."], "at_300_k_w_per_m_k": 1.37, "its_standard_error_over_the_cells": 0.03, "by_cell_at_300_k_w_per_m_k": {"1": 1.42, "2": 1.48, "3": 1.32, "4": 1.43, "5": 1.32, "6": 1.27}, "thermal_diffusivity_at_300_k_mm2_per_s": 0.555, "by_temperature_w_per_m_k": {"100 K": 0.544, "150 K": 0.852, "200 K": 1.08, "250 K": 1.25, "300 K": 1.37, "400 K": 1.53, "500 K": 1.62, "600 K": 1.67}, "notes_on_the_results": {"cautions": ["In cell 2, halving or doubling the Gaussian changes the value at 100 K by 10%."]}}, "minimum_thermal_conductivity": {"method": "Cahill and Pohl's formula, for comparison, with the speeds of sound from Voigt's averages of VASP's r²SCAN+rVV10 elastic constants. For those a learned potential proposed how the ions follow a strain.", "known_error": "For about 75 oxides and nitrides, the value at 300 K was a median 1.0 times the measured one, and 0.7 to 1.6 for eight in ten. Such cells' Young's moduli average about a fifth under the measured ones, so the speeds are probably a tenth low.", "longitudinal_and_transverse_speeds_km_per_s": [7.44, 4.2], "at_300_k_w_per_m_k": 1.4, "at_high_temperature_w_per_m_k": 1.8}, "thermodynamics": {"method": "Our harmonic sums over the same r²SCAN+rVV10 modes of our DFT code, at constant volume.", "known_error": "They weren't checked against measurements. They leave out anharmonicity, expansion, the glass transition and the configurational entropy.", "heat_capacity_j_per_g_k": {"100 K": 0.231, "150 K": 0.403, "200 K": 0.551, "250 K": 0.67, "300 K": 0.763, "400 K": 0.889, "500 K": 0.965, "600 K": 1.01}, "vibrational_entropy_at_300_k_j_per_k_and_mole_of_atoms": 14.2, "zero_point_energy_mev_per_atom": 85.7}, "vibrations": {"method": "Our sums over the same harmonic r²SCAN+rVV10 modes and Allen–Feldman diffusivities of our DFT code, with the cells pooled. A participation ratio is 1 where all atoms share a mode's energy equally.", "known_error": "They weren't checked against measurements. In four cells of various glasses, VASP's wavenumbers agreed within about 5 cm⁻¹ (root mean square). So small a cell describes the lowest band poorly, and overstates a localised mode's participation ratio.", "columns": ["per cent of the modes", "their mean diffusivity in mm²/s", "per cent of the conductivity at 300 K", "their mean participation ratio at Γ", "per cent of the infrared intensity at Γ, by the Born charges of every cell"], "by_wavenumber_per_cm": {"0 to 100": [2.8, 1.208, 9.0, 0.27, 0.5], "100 to 200": [11.9, 0.709, 21.6, 0.41, 2.9], "200 to 300": [15.6, 0.644, 23.9, 0.48, 6.1], "300 to 400": [15.3, 0.577, 18.9, 0.49, 11.2], "400 to 500": [13.2, 0.487, 12.0, 0.47, 12.7], "500 to 600": [11.4, 0.374, 6.7, 0.41, 18.2], "600 to 700": [10.7, 0.291, 4.0, 0.34, 17.5], "700 to 800": [8.9, 0.235, 2.1, 0.24, 15.9], "800 to 900": [7.3, 0.255, 1.5, 0.2, 11.5], "900 to 1000": [2.7, 0.232, 0.4, 0.1, 3.2], "1000 to 1100": [0.3, 0.035, 0.0, 0.02, 0.4]}}, "dielectric_response": {"method": "Perturbation theory in r²SCAN+rVV10 by our DFT code, on a shifted 2×2×2 mesh, with the ions' part from the harmonic modes at Γ. One soft mode can dominate that part in a cell, so these are medians over every cell.", "known_error": "These weren't themselves checked against measurements. In 356 oxide cells both constants were a median 2% above those of a method in VASP, whose static constant erred by about 25% against measured oxides. That one was 1.6 to 1.8 times too high for five of nine films with much La or Zr, and only 0.4 to 0.6 of the four highest measured constants, those of Nb₂O₅, SrTa₂O₆, LaLuO₃ and a bismuth borate.", "electronic_dielectric_constant": 2.87, "static_dielectric_constant": 9.09, "mean_born_charges_e": {"Al": 2.68, "Mg": 2.01, "O": -1.87, "Y": 3.51}}, "run_times": ["r²SCAN+rVV10 relaxation, perturbation theory with a field and Allen–Feldman sums in our DFT code, 6 runs (100 to 102 atoms): 365 to 427 s each on 16 vCPUs (AMD EPYC)."]}